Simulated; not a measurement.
{"formula": "Hf5Fe4In", "space_group": "P4/mmm", "property": "orbital make-up of the electronic states", "method": {"name": "r²SCAN, with Löwdin's projections of the states", "program": "our DFT code", "known_error": "In our tests on 61 crystals, our DFT code and VASP agreed within 0.05 eV on a centre and 1 point on a share nine times in ten, but another choice of orbitals often changes a share by 10 to 60% of itself, and typically moves a centre by 0.1 eV, or by 0.3 for an early metal's d and 0.7 for a metal's p."}, "notes": ["Our DFT code projects the states on free atoms' orbitals, made orthogonal by Löwdin's method, and our own script averages over energy, so counts and shares are approximate.", "A shell's centre is the mean energy of the middle 80% of its filled states, over all its element's atoms, and its marks are the means around their 10% and 90% points. Its count includes its share of the bonds, so a formally empty shell has one too.", "Energies are from the Fermi level, and states are counted down to −12 eV, or −17 for Hf 5d, In 5s and In 5p. A shell may have gaps between its marks, so its centre is a mean and needn't be a level. Weight in a distant band can pull a mark far out, and the centre too.", "Densities of states are of both spins, and are converged to about 5%, except beside narrow peaks and in dips. Those at the Fermi level are averaged over about 0.1 eV, so beside a steep edge they take in its tail.", "The rest of the states lies in shells that aren't named, such as most elements' outer s, or in no orbital, as between the atoms. Most metals' empty p shells aren't projected on, so their neighbours' counts and shares take in part of that weight.", "These states are calculated without spin–orbit coupling, which would split Hf 5d and In 5p.", "The remaining notes are on the crystal's structure and ground state.", "r²SCAN puts the magnetic metals Cr, Fe and Co too low in energy beside many of their compounds, so one that has been made can seem unstable, most of all where that element is among its competing phases.", "r²SCAN can give a metal moments that are too large, or that the real one lacks, and can choose the wrong order."], "caution": "The crystal's structure or ground state is in some doubt; see the notes after the results.", "structure": {"cell": {"a": 3.16, "c": 16.837}, "sites": [["Hf", "1a", 0, 0, 0], ["Hf", "2g", 0, 0, 0.186], ["Hf", "2g", 0, 0, 0.3719], ["Fe", "2h", 0.5, 0.5, 0.0938], ["Fe", "2h", 0.5, 0.5, 0.2836], ["In", "1d", 0.5, 0.5, 0.5]], "relaxed_in": "r²SCAN", "starting_structure": "a calculated one from the Alexandria database"}, "values": {"filled_shells": {"Hf 5d": {"electrons_per_atom": 3.1, "centre_eV": -2.32, "lower_mark_eV": -4.3, "upper_mark_eV": -0.7}, "Fe 3d": {"electrons_per_atom": 6.9, "centre_eV": -1.7, "lower_mark_eV": -3.2, "upper_mark_eV": -0.7}, "In 5s": {"electrons_per_atom": 1.0, "centre_eV": -6.47, "lower_mark_eV": -9.1, "upper_mark_eV": -3.0}, "In 5p": {"electrons_per_atom": 2.4, "centre_eV": -3.19, "lower_mark_eV": -7.1, "upper_mark_eV": -0.8}}, "states_at_the_fermi_level_per_eV_per_atom": 0.47, "mean_states_per_eV_per_atom_in_ranges_from_the_fermi_level": {"−1.5 to 0 eV": 1.3, "−0.3 to 0 eV": 0.43, "0 to 0.3 eV": 0.58, "0 to 1.5 eV": 0.68}, "shares_at_the_fermi_level_percent": {"Hf 5d": 51, "Fe 3d": 31, "In 5p": 4, "the rest": 13}, "states_at_the_fermi_level_per_eV_per_atom_of_its_element": {"Hf 5d": 0.47, "Fe 3d": 0.37, "In 5s": 0.014, "In 5p": 0.2}}, "ground_state": {"method": "r²SCAN", "program": "our DFT code", "energy_above_hull_meV_per_atom": 85, "magnetic_order": "antiferromagnetic"}, "notes_on_the_results": {"notes": ["Within 1.5 eV of the Fermi level the density of states, per eV and atom and averaged over about 0.1 eV, is highest (2.09) at −1.35 eV. It stays above half of that from −2.48 to −0.53 eV, which reaches beyond those 1.5 eV. Within 1.5 eV of the Fermi level it is lowest (0.41) at −0.20 eV.", "The remaining notes are on the crystal's structure and ground state.", "In its magnetic order, a distortion strains the crystal by up to 0.9%, which is averaged out in the structure that is given."]}, "run_times": {"this_property": ["Our DFT code, r²SCAN single point with density of states (20 atoms, 198 k-points, 924-point k-mesh for the density of states, spin-polarised): 3.5 min on 16 vCPUs (AMD EPYC)."]}}